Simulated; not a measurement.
{"formula": "ScAlGe", "space_group": "Pnma", "property": "Bader charges", "method": {"name": "r²SCAN, with Bader's analysis of the density", "program": "our DFT code", "known_error": "In our tests on over 100 crystals, our DFT code's and VASP's mean charges of an element differed by 0.01 e in the median, and by about 0.3 e at most, in perchlorates, where our DFT code's match a calculation with all the electrons."}, "notes": ["A Bader charge is not an oxidation state: in a salt it's usually smaller, and in an alloy it also counts how the atoms share the space.", "Our own script averages the atoms' charges, and gives any maximum of the density on a bond between two like atoms of a non-metal or metalloid to those atoms.", "Electrons between the atoms, as in an electride, count as an atom's unless the density has a maximum there."], "values": {"mean_charges_e": {"Sc": 1.41, "Al": 1.05, "Ge": -2.45}, "mean_basin_volumes_Å3": {"Sc": 12.1, "Al": 12.1, "Ge": 29.2}}, "structure": {"cell": {"a": 6.589, "b": 3.931, "c": 8.24}, "sites": [["Sc", "4c", 0.0243, 0.25, 0.1711], ["Al", "4c", 0.1605, 0.25, 0.5729], ["Ge", "4c", 0.2725, 0.25, 0.8754]], "relaxed_in": "r²SCAN", "starting_structure": "a calculated one from the Alexandria database"}, "ground_state": {"method": "r²SCAN", "program": "our DFT code", "energy_above_hull_meV_per_atom": 52, "magnetic_order": "none"}, "notes_on_the_results": {"notes": ["The remaining notes are on the crystal's structure and ground state.", "The crystal lies 52 meV per atom above another structure of this formula, one from the Materials Project in space group Cmcm."]}, "run_times": {"this_property": ["Our DFT code, r²SCAN single point with Bader charges (12 atoms, 420 k-points): 10 s on 16 vCPUs (Intel Xeon)."]}}